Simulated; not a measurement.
{"series": "A molecule breaks one of a surface atom's bonds (the proton's relay: none; the surface: Si(100)-(2×1), with one I on each dimer atom; the site: 1; the bond: to I; the atom's end groups: I; the atom's bonds to the solid: 3)", "what_changes": "the etchant", "about": "These values are gathered from the members' own records, and the series may have further members that aren't given here. A pair of members is compared in the methods that have both. The methods disagree on it if two put it in opposite orders, each by more than any stated margin, and it's otherwise too close to tell if one is within that margin. Signs are counted likewise. A percentage is null where the mean size is within the margin. Agreement between methods doesn't show that they're right.", "quantities": [{"quantity": "the barrier from the lowest earlier minimum on the surface to the saddle, in eV", "methods_and_checks": ["Plane-wave PAW DFT on slabs in VASP 6.6.1, with no zero-point terms. A learned potential proposed the structures, r²SCAN+rVV10 converged them, and any other method is a single point on those. Where 17 saddles from the same search were set against experiments, mostly for small molecules on silicon and metals, r²SCAN+rVV10's energy from the gas was off by 0.38 eV on average (70% of their mean size), and too low in 16. Against seven measured activation energies of eliminations from silanes, halodisilanes and germanes in the gas, r²SCAN+rVV10 with zero-point terms was off by 0.18 eV on average (8%), and missed our mark on the changes between like reactions (0.28 eV off, or about 100% of their mean size). On those molecules ωB97M-V (7%) and CCSD(T) (5%) met our marks. The highest step of one atom's removal didn't predict the measured activation energies of eight whole etches of Si and SiO₂, and missed our mark. Three of those, all by halogens or their atoms, had a stage for which no path to a stable product was found, and the other five were off by 0.8 eV on average (about 80%). These checks, and any counts of repeated searches, are from calculations in our DFT code, another code. The quickest 26 of 28 steps that were searched afresh in both codes had the same sort of outcome, though in one a search found only a part of the path. Their r²SCAN+rVV10 barriers and other energies differed by a mean 0.018 eV (under 2%), and by at most 0.05 eV but for two reaction energies (0.13 and 0.28 eV), whose searches probably found different products. The other 2 weren't compared. RPBE has no dispersion term, so can put a state that dispersion binds, as it does a large adsorbed molecule, far too high. The methods' agreement is therefore also counted without it. A value “on a cluster” is a hybrid's on the slab, corrected to the named method on a cluster that is cut from it, and so isn't independent of that hybrid's."], "members": [{"member": "HF", "note": "Its own record lists a doubt. Its layer is crowded, and the value includes that strain or its relief.", "r²SCAN+rVV10": 1.19, "CCSD(T) on a cluster": 1.53, "HSE06-D3(BJ)": 1.41, "rev-vdW-DF2": 1.1, "RPBE": 1.4, "ωB97M-V on a cluster": 1.41}, {"member": "H₂O", "note": "Its own record lists a doubt. Its layer is crowded, and the value includes that strain or its relief.", "r²SCAN+rVV10": 0.93, "CCSD(T) on a cluster": 1.17, "HSE06-D3(BJ)": 1.06, "rev-vdW-DF2": 0.86, "RPBE": 1.23, "ωB97M-V on a cluster": 1.06}, {"member": "MeOH", "note": "Its own record lists a doubt. Its layer is crowded, and the value includes that strain or its relief.", "r²SCAN+rVV10": 1.76, "HSE06-D3(BJ)": 1.71, "rev-vdW-DF2": 1.57, "RPBE": 2.51, "ωB97M-V on a cluster": 1.67}, {"member": "NH₃", "note": "Its own record lists a doubt. Its layer is crowded, and the value includes that strain or its relief.", "r²SCAN+rVV10": 0.65, "CCSD(T) on a cluster": 0.8, "HSE06-D3(BJ)": 0.7, "rev-vdW-DF2": 0.65, "RPBE": 1.15, "ωB97M-V on a cluster": 0.7}], "agreement": {"margin": 0.03, "all methods but CCSD(T) on a cluster and RPBE and ωB97M-V on a cluster": {"on_each_member's_sign": {"agree": 4, "disagree": 0}, "on_each_pair's_order": {"agree": 6, "disagree": 0}}, "all methods": {"on_each_member's_sign": {"agree": 4, "disagree": 0}, "on_each_pair's_order": {"agree": 6, "disagree": 0}}, "HSE06-D3(BJ) against r²SCAN+rVV10": {"on_each_member's_sign": {"agree": 4, "disagree": 0}, "on_each_pair's_order": {"agree": 6, "disagree": 0}, "mean_difference": 0.0875, "mean_absolute_difference_as_percent_of_the_mean_size": 9.9, "mean_absolute_difference_in_changes_between_members_as_percent_of_their_mean_size": 24.8}, "rev-vdW-DF2 against r²SCAN+rVV10": {"on_each_member's_sign": {"agree": 4, "disagree": 0}, "on_each_pair's_order": {"agree": 6, "disagree": 0}, "mean_difference": -0.0875, "mean_absolute_difference_as_percent_of_the_mean_size": 7.7, "mean_absolute_difference_in_changes_between_members_as_percent_of_their_mean_size": 16.4}, "RPBE against r²SCAN+rVV10": {"on_each_member's_sign": {"agree": 4, "disagree": 0}, "on_each_pair's_order": {"agree": 6, "disagree": 0}, "mean_difference": 0.44, "mean_absolute_difference_as_percent_of_the_mean_size": 38.9, "mean_absolute_difference_in_changes_between_members_as_percent_of_their_mean_size": 50.7}, "ωB97M-V on a cluster against r²SCAN+rVV10": {"on_each_member's_sign": {"agree": 4, "disagree": 0}, "on_each_pair's_order": {"agree": 6, "disagree": 0}, "mean_difference": 0.0775, "mean_absolute_difference_as_percent_of_the_mean_size": 10.8, "mean_absolute_difference_in_changes_between_members_as_percent_of_their_mean_size": 28.1}, "CCSD(T) on a cluster against r²SCAN+rVV10": {"on_each_member's_sign": {"agree": 3, "disagree": 0}, "on_each_pair's_order": {"agree": 3, "disagree": 0}, "mean_difference": 0.243, "mean_absolute_difference_as_percent_of_the_mean_size": 26.4, "mean_absolute_difference_in_changes_between_members_as_percent_of_their_mean_size": 35.2}}}, {"quantity": "the largest rise on the whole way from the reactants to the products, any desorption included, in eV", "methods_and_checks": ["Plane-wave PAW DFT on slabs in VASP 6.6.1, with no zero-point terms. A learned potential proposed the structures, r²SCAN+rVV10 converged them, and any other method is a single point on those. Where 17 saddles from the same search were set against experiments, mostly for small molecules on silicon and metals, r²SCAN+rVV10's energy from the gas was off by 0.38 eV on average (70% of their mean size), and too low in 16. Against seven measured activation energies of eliminations from silanes, halodisilanes and germanes in the gas, r²SCAN+rVV10 with zero-point terms was off by 0.18 eV on average (8%), and missed our mark on the changes between like reactions (0.28 eV off, or about 100% of their mean size). On those molecules ωB97M-V (7%) and CCSD(T) (5%) met our marks. The highest step of one atom's removal didn't predict the measured activation energies of eight whole etches of Si and SiO₂, and missed our mark. Three of those, all by halogens or their atoms, had a stage for which no path to a stable product was found, and the other five were off by 0.8 eV on average (about 80%). These checks, and any counts of repeated searches, are from calculations in our DFT code, another code. The quickest 26 of 28 steps that were searched afresh in both codes had the same sort of outcome, though in one a search found only a part of the path. Their r²SCAN+rVV10 barriers and other energies differed by a mean 0.018 eV (under 2%), and by at most 0.05 eV but for two reaction energies (0.13 and 0.28 eV), whose searches probably found different products. The other 2 weren't compared. RPBE has no dispersion term, so can put a state that dispersion binds, as it does a large adsorbed molecule, far too high. The methods' agreement is therefore also counted without it. A value “on a cluster” is a hybrid's on the slab, corrected to the named method on a cluster that is cut from it, and so isn't independent of that hybrid's."], "members": [{"member": "HF", "note": "Its own record lists a doubt. Its layer is crowded, and the value includes that strain or its relief.", "r²SCAN+rVV10": 1.19, "CCSD(T) on a cluster": 1.53, "HSE06-D3(BJ)": 1.41, "rev-vdW-DF2": 1.1, "RPBE": 1.4, "ωB97M-V on a cluster": 1.41}, {"member": "H₂O", "note": "Its own record lists a doubt. Its layer is crowded, and the value includes that strain or its relief.", "r²SCAN+rVV10": 0.93, "CCSD(T) on a cluster": 1.17, "HSE06-D3(BJ)": 1.06, "rev-vdW-DF2": 0.86, "RPBE": 1.28, "ωB97M-V on a cluster": 1.06}, {"member": "MeOH", "note": "Its own record lists a doubt. Its layer is crowded, and the value includes that strain or its relief.", "r²SCAN+rVV10": 1.76, "HSE06-D3(BJ)": 1.71, "rev-vdW-DF2": 1.57, "RPBE": 2.55, "ωB97M-V on a cluster": 1.67}, {"member": "NH₃", "note": "Its own record lists a doubt. Its layer is crowded, and the value includes that strain or its relief.", "r²SCAN+rVV10": 0.65, "CCSD(T) on a cluster": 0.8, "HSE06-D3(BJ)": 0.7, "rev-vdW-DF2": 0.65, "RPBE": 1.15, "ωB97M-V on a cluster": 0.7}], "agreement": {"margin": 0.03, "all methods but CCSD(T) on a cluster and RPBE and ωB97M-V on a cluster": {"on_each_member's_sign": {"agree": 4, "disagree": 0}, "on_each_pair's_order": {"agree": 6, "disagree": 0}}, "all methods": {"on_each_member's_sign": {"agree": 4, "disagree": 0}, "on_each_pair's_order": {"agree": 6, "disagree": 0}}, "HSE06-D3(BJ) against r²SCAN+rVV10": {"on_each_member's_sign": {"agree": 4, "disagree": 0}, "on_each_pair's_order": {"agree": 6, "disagree": 0}, "mean_difference": 0.0875, "mean_absolute_difference_as_percent_of_the_mean_size": 9.9, "mean_absolute_difference_in_changes_between_members_as_percent_of_their_mean_size": 24.8}, "rev-vdW-DF2 against r²SCAN+rVV10": {"on_each_member's_sign": {"agree": 4, "disagree": 0}, "on_each_pair's_order": {"agree": 6, "disagree": 0}, "mean_difference": -0.0875, "mean_absolute_difference_as_percent_of_the_mean_size": 7.7, "mean_absolute_difference_in_changes_between_members_as_percent_of_their_mean_size": 16.4}, "RPBE against r²SCAN+rVV10": {"on_each_member's_sign": {"agree": 4, "disagree": 0}, "on_each_pair's_order": {"agree": 6, "disagree": 0}, "mean_difference": 0.462, "mean_absolute_difference_as_percent_of_the_mean_size": 40.8, "mean_absolute_difference_in_changes_between_members_as_percent_of_their_mean_size": 52.6}, "ωB97M-V on a cluster against r²SCAN+rVV10": {"on_each_member's_sign": {"agree": 4, "disagree": 0}, "on_each_pair's_order": {"agree": 6, "disagree": 0}, "mean_difference": 0.0775, "mean_absolute_difference_as_percent_of_the_mean_size": 10.8, "mean_absolute_difference_in_changes_between_members_as_percent_of_their_mean_size": 28.1}, "CCSD(T) on a cluster against r²SCAN+rVV10": {"on_each_member's_sign": {"agree": 3, "disagree": 0}, "on_each_pair's_order": {"agree": 3, "disagree": 0}, "mean_difference": 0.243, "mean_absolute_difference_as_percent_of_the_mean_size": 26.4, "mean_absolute_difference_in_changes_between_members_as_percent_of_their_mean_size": 35.2}}}, {"quantity": "the saddle's energy from the gas, in eV", "methods_and_checks": ["Plane-wave PAW DFT on slabs in VASP 6.6.1, with no zero-point terms. A learned potential proposed the structures, r²SCAN+rVV10 converged them, and any other method is a single point on those. Where 17 saddles from the same search were set against experiments, mostly for small molecules on silicon and metals, r²SCAN+rVV10's energy from the gas was off by 0.38 eV on average (70% of their mean size), and too low in 16. Against seven measured activation energies of eliminations from silanes, halodisilanes and germanes in the gas, r²SCAN+rVV10 with zero-point terms was off by 0.18 eV on average (8%), and missed our mark on the changes between like reactions (0.28 eV off, or about 100% of their mean size). On those molecules ωB97M-V (7%) and CCSD(T) (5%) met our marks. The highest step of one atom's removal didn't predict the measured activation energies of eight whole etches of Si and SiO₂, and missed our mark. Three of those, all by halogens or their atoms, had a stage for which no path to a stable product was found, and the other five were off by 0.8 eV on average (about 80%). These checks, and any counts of repeated searches, are from calculations in our DFT code, another code. The quickest 26 of 28 steps that were searched afresh in both codes had the same sort of outcome, though in one a search found only a part of the path. Their r²SCAN+rVV10 barriers and other energies differed by a mean 0.018 eV (under 2%), and by at most 0.05 eV but for two reaction energies (0.13 and 0.28 eV), whose searches probably found different products. The other 2 weren't compared. RPBE has no dispersion term, so can put a state that dispersion binds, as it does a large adsorbed molecule, far too high. The methods' agreement is therefore also counted without it. A value “on a cluster” is a hybrid's on the slab, corrected to the named method on a cluster that is cut from it, and so isn't independent of that hybrid's."], "members": [{"member": "HF", "note": "Its own record lists a doubt. Its layer is crowded, and the value includes that strain or its relief.", "r²SCAN+rVV10": 0.95, "CCSD(T) on a cluster": 1.35, "HSE06-D3(BJ)": 1.2, "rev-vdW-DF2": 0.9, "RPBE": 1.34, "ωB97M-V on a cluster": 1.22}, {"member": "H₂O", "note": "Its own record lists a doubt. Its layer is crowded, and the value includes that strain or its relief.", "r²SCAN+rVV10": 0.73, "CCSD(T) on a cluster": 1.01, "HSE06-D3(BJ)": 0.88, "rev-vdW-DF2": 0.7, "RPBE": 1.28, "ωB97M-V on a cluster": 0.9}, {"member": "MeOH", "note": "Its own record lists a doubt. Its layer is crowded, and the value includes that strain or its relief.", "r²SCAN+rVV10": 1.51, "HSE06-D3(BJ)": 1.46, "rev-vdW-DF2": 1.34, "RPBE": 2.55, "ωB97M-V on a cluster": 1.44}, {"member": "NH₃", "note": "Its own record lists a doubt. Its layer is crowded, and the value includes that strain or its relief.", "r²SCAN+rVV10": 0.51, "CCSD(T) on a cluster": 0.67, "HSE06-D3(BJ)": 0.54, "rev-vdW-DF2": 0.49, "RPBE": 1.14, "ωB97M-V on a cluster": 0.57}], "agreement": {"margin": 0.03, "all methods but CCSD(T) on a cluster and RPBE and ωB97M-V on a cluster": {"on_each_member's_sign": {"agree": 4, "disagree": 0}, "on_each_pair's_order": {"agree": 6, "disagree": 0}}, "all methods": {"on_each_member's_sign": {"agree": 4, "disagree": 0}, "on_each_pair's_order": {"agree": 6, "disagree": 0}}, "HSE06-D3(BJ) against r²SCAN+rVV10": {"on_each_member's_sign": {"agree": 4, "disagree": 0}, "on_each_pair's_order": {"agree": 6, "disagree": 0}, "mean_difference": 0.095, "mean_absolute_difference_as_percent_of_the_mean_size": 13.0, "mean_absolute_difference_in_changes_between_members_as_percent_of_their_mean_size": 31.7}, "rev-vdW-DF2 against r²SCAN+rVV10": {"on_each_member's_sign": {"agree": 4, "disagree": 0}, "on_each_pair's_order": {"agree": 6, "disagree": 0}, "mean_difference": -0.0675, "mean_absolute_difference_as_percent_of_the_mean_size": 7.3, "mean_absolute_difference_in_changes_between_members_as_percent_of_their_mean_size": 14.6}, "RPBE against r²SCAN+rVV10": {"on_each_member's_sign": {"agree": 4, "disagree": 0}, "on_each_pair's_order": {"agree": 6, "disagree": 0}, "mean_difference": 0.652, "mean_absolute_difference_as_percent_of_the_mean_size": 70.5, "mean_absolute_difference_in_changes_between_members_as_percent_of_their_mean_size": 63.0}, "ωB97M-V on a cluster against r²SCAN+rVV10": {"on_each_member's_sign": {"agree": 4, "disagree": 0}, "on_each_pair's_order": {"agree": 6, "disagree": 0}, "mean_difference": 0.107, "mean_absolute_difference_as_percent_of_the_mean_size": 15.4, "mean_absolute_difference_in_changes_between_members_as_percent_of_their_mean_size": 35.1}, "CCSD(T) on a cluster against r²SCAN+rVV10": {"on_each_member's_sign": {"agree": 3, "disagree": 0}, "on_each_pair's_order": {"agree": 3, "disagree": 0}, "mean_difference": 0.28, "mean_absolute_difference_as_percent_of_the_mean_size": 38.4, "mean_absolute_difference_in_changes_between_members_as_percent_of_their_mean_size": 54.5}}}, {"quantity": "the adsorption energy, in eV", "methods_and_checks": ["Plane-wave PAW DFT on slabs in VASP 6.6.1, with no zero-point terms. A learned potential proposed the structures, r²SCAN+rVV10 converged them, and any other method is a single point on those. Where 17 saddles from the same search were set against experiments, mostly for small molecules on silicon and metals, r²SCAN+rVV10's energy from the gas was off by 0.38 eV on average (70% of their mean size), and too low in 16. Against seven measured activation energies of eliminations from silanes, halodisilanes and germanes in the gas, r²SCAN+rVV10 with zero-point terms was off by 0.18 eV on average (8%), and missed our mark on the changes between like reactions (0.28 eV off, or about 100% of their mean size). On those molecules ωB97M-V (7%) and CCSD(T) (5%) met our marks. The highest step of one atom's removal didn't predict the measured activation energies of eight whole etches of Si and SiO₂, and missed our mark. Three of those, all by halogens or their atoms, had a stage for which no path to a stable product was found, and the other five were off by 0.8 eV on average (about 80%). These checks, and any counts of repeated searches, are from calculations in our DFT code, another code. The quickest 26 of 28 steps that were searched afresh in both codes had the same sort of outcome, though in one a search found only a part of the path. Their r²SCAN+rVV10 barriers and other energies differed by a mean 0.018 eV (under 2%), and by at most 0.05 eV but for two reaction energies (0.13 and 0.28 eV), whose searches probably found different products. The other 2 weren't compared. RPBE has no dispersion term, so can put a state that dispersion binds, as it does a large adsorbed molecule, far too high. The methods' agreement is therefore also counted without it. A value “on a cluster” is a hybrid's on the slab, corrected to the named method on a cluster that is cut from it, and so isn't independent of that hybrid's."], "members": [{"member": "HF", "note": "Its own record lists a doubt. Its layer is crowded, and the value includes that strain or its relief.", "r²SCAN+rVV10": -0.23, "CCSD(T) on a cluster": -0.18, "HSE06-D3(BJ)": -0.21, "rev-vdW-DF2": -0.2, "RPBE": -0.06, "ωB97M-V on a cluster": -0.19}, {"member": "H₂O", "note": "Its own record lists a doubt. Its layer is crowded, and the value includes that strain or its relief.", "r²SCAN+rVV10": -0.2, "CCSD(T) on a cluster": -0.16, "HSE06-D3(BJ)": -0.17, "rev-vdW-DF2": -0.16, "RPBE": 0.05, "ωB97M-V on a cluster": -0.16}, {"member": "MeOH", "note": "Its own record lists a doubt. Its layer is crowded, and the value includes that strain or its relief.", "r²SCAN+rVV10": -0.25, "HSE06-D3(BJ)": -0.25, "rev-vdW-DF2": -0.23, "RPBE": 0.04, "ωB97M-V on a cluster": -0.23}, {"member": "NH₃", "note": "Its own record lists a doubt. Its layer is crowded, and the value includes that strain or its relief.", "r²SCAN+rVV10": -0.15, "CCSD(T) on a cluster": -0.13, "HSE06-D3(BJ)": -0.16, "rev-vdW-DF2": -0.16, "RPBE": -0.02, "ωB97M-V on a cluster": -0.13}], "agreement": {"margin": 0.03, "all methods but CCSD(T) on a cluster and RPBE and ωB97M-V on a cluster": {"on_each_member's_sign": {"agree": 4, "disagree": 0}, "on_each_pair's_order": {"agree": 3, "disagree": 0, "too_close_to_tell": 3}}, "all methods": {"on_each_member's_sign": {"agree": 1, "disagree": 2, "too_close_to_tell": 1}, "on_each_pair's_order": {"agree": 1, "disagree": 3, "too_close_to_tell": 2}}, "HSE06-D3(BJ) against r²SCAN+rVV10": {"on_each_member's_sign": {"agree": 4, "disagree": 0}, "on_each_pair's_order": {"agree": 3, "disagree": 0, "too_close_to_tell": 3}, "mean_difference": 0.01, "mean_absolute_difference_as_percent_of_the_mean_size": 7.2, "mean_absolute_difference_in_changes_between_members_as_percent_of_their_mean_size": 42.4}, "rev-vdW-DF2 against r²SCAN+rVV10": {"on_each_member's_sign": {"agree": 4, "disagree": 0}, "on_each_pair's_order": {"agree": 3, "disagree": 0, "too_close_to_tell": 3}, "mean_difference": 0.02, "mean_absolute_difference_as_percent_of_the_mean_size": 12.0, "mean_absolute_difference_in_changes_between_members_as_percent_of_their_mean_size": 48.5}, "RPBE against r²SCAN+rVV10": {"on_each_member's_sign": {"agree": 1, "disagree": 2, "too_close_to_tell": 1}, "on_each_pair's_order": {"agree": 1, "disagree": 2, "too_close_to_tell": 3}, "mean_difference": 0.21, "mean_absolute_difference_as_percent_of_the_mean_size": 101.2, "mean_absolute_difference_in_changes_between_members_as_percent_of_their_mean_size": 169.7}, "ωB97M-V on a cluster against r²SCAN+rVV10": {"on_each_member's_sign": {"agree": 4, "disagree": 0}, "on_each_pair's_order": {"agree": 3, "disagree": 0, "too_close_to_tell": 3}, "mean_difference": 0.03, "mean_absolute_difference_as_percent_of_the_mean_size": 14.5, "mean_absolute_difference_in_changes_between_members_as_percent_of_their_mean_size": 24.2}, "CCSD(T) on a cluster against r²SCAN+rVV10": {"on_each_member's_sign": {"agree": 3, "disagree": 0}, "on_each_pair's_order": {"agree": 1, "disagree": 0, "too_close_to_tell": 2}, "mean_difference": 0.0367, "mean_absolute_difference_as_percent_of_the_mean_size": 19.0, "mean_absolute_difference_in_changes_between_members_as_percent_of_their_mean_size": 37.5}}}, {"quantity": "the reaction energy, in eV", "methods_and_checks": ["Plane-wave PAW DFT on slabs in VASP 6.6.1, with no zero-point terms. A learned potential proposed the structures, r²SCAN+rVV10 converged them, and any other method is a single point on those. Where 17 saddles from the same search were set against experiments, mostly for small molecules on silicon and metals, r²SCAN+rVV10's energy from the gas was off by 0.38 eV on average (70% of their mean size), and too low in 16. Against seven measured activation energies of eliminations from silanes, halodisilanes and germanes in the gas, r²SCAN+rVV10 with zero-point terms was off by 0.18 eV on average (8%), and missed our mark on the changes between like reactions (0.28 eV off, or about 100% of their mean size). On those molecules ωB97M-V (7%) and CCSD(T) (5%) met our marks. The highest step of one atom's removal didn't predict the measured activation energies of eight whole etches of Si and SiO₂, and missed our mark. Three of those, all by halogens or their atoms, had a stage for which no path to a stable product was found, and the other five were off by 0.8 eV on average (about 80%). These checks, and any counts of repeated searches, are from calculations in our DFT code, another code. The quickest 26 of 28 steps that were searched afresh in both codes had the same sort of outcome, though in one a search found only a part of the path. Their r²SCAN+rVV10 barriers and other energies differed by a mean 0.018 eV (under 2%), and by at most 0.05 eV but for two reaction energies (0.13 and 0.28 eV), whose searches probably found different products. The other 2 weren't compared. RPBE has no dispersion term, so can put a state that dispersion binds, as it does a large adsorbed molecule, far too high. The methods' agreement is therefore also counted without it. A value “on a cluster” is a hybrid's on the slab, corrected to the named method on a cluster that is cut from it, and so isn't independent of that hybrid's."], "members": [{"member": "HF", "note": "Its own record lists a doubt. Its layer is crowded, and the value includes that strain or its relief.", "r²SCAN+rVV10": -0.38, "CCSD(T) on a cluster": -0.15, "HSE06-D3(BJ)": 0.0, "rev-vdW-DF2": -0.21, "RPBE": -0.81, "ωB97M-V on a cluster": -0.16}, {"member": "H₂O", "note": "Its own record lists a doubt. Its layer is crowded, and the value includes that strain or its relief.", "r²SCAN+rVV10": -0.08, "CCSD(T) on a cluster": 0.11, "HSE06-D3(BJ)": 0.24, "rev-vdW-DF2": 0.05, "RPBE": -0.4, "ωB97M-V on a cluster": 0.11}, {"member": "MeOH", "note": "Its own record lists a doubt. Its layer is crowded, and the value includes that strain or its relief. It's to the lowest product found. The path's own is +0.02 eV in r²SCAN+rVV10.", "r²SCAN+rVV10": -0.07, "HSE06-D3(BJ)": 0.22, "rev-vdW-DF2": 0.02, "RPBE": -0.07}, {"member": "NH₃", "note": "Its own record lists a doubt. Its layer is crowded, and the value includes that strain or its relief.", "r²SCAN+rVV10": 0.23, "CCSD(T) on a cluster": 0.38, "HSE06-D3(BJ)": 0.48, "rev-vdW-DF2": 0.32, "RPBE": -0.02, "ωB97M-V on a cluster": 0.38}], "agreement": {"margin": 0.03, "all methods but CCSD(T) on a cluster and RPBE and ωB97M-V on a cluster": {"on_each_member's_sign": {"agree": 1, "disagree": 2, "too_close_to_tell": 1}, "on_each_pair's_order": {"agree": 5, "disagree": 0, "too_close_to_tell": 1}}, "all methods": {"on_each_member's_sign": {"agree": 0, "disagree": 2, "too_close_to_tell": 2}, "on_each_pair's_order": {"agree": 5, "disagree": 0, "too_close_to_tell": 1}}, "HSE06-D3(BJ) against r²SCAN+rVV10": {"on_each_member's_sign": {"agree": 1, "disagree": 2, "too_close_to_tell": 1}, "on_each_pair's_order": {"agree": 5, "disagree": 0, "too_close_to_tell": 1}, "mean_difference": 0.31, "mean_absolute_difference_as_percent_of_the_mean_size": 163.2, "mean_absolute_difference_in_changes_between_members_as_percent_of_their_mean_size": 22.8}, "rev-vdW-DF2 against r²SCAN+rVV10": {"on_each_member's_sign": {"agree": 2, "disagree": 1, "too_close_to_tell": 1}, "on_each_pair's_order": {"agree": 5, "disagree": 0, "too_close_to_tell": 1}, "mean_difference": 0.12, "mean_absolute_difference_as_percent_of_the_mean_size": 63.2, "mean_absolute_difference_in_changes_between_members_as_percent_of_their_mean_size": 15.2}, "RPBE against r²SCAN+rVV10": {"on_each_member's_sign": {"agree": 3, "disagree": 0, "too_close_to_tell": 1}, "on_each_pair's_order": {"agree": 5, "disagree": 0, "too_close_to_tell": 1}, "mean_difference": -0.25, "mean_absolute_difference_as_percent_of_the_mean_size": 131.6, "mean_absolute_difference_in_changes_between_members_as_percent_of_their_mean_size": 73.9}, "CCSD(T) on a cluster against r²SCAN+rVV10": {"on_each_member's_sign": {"agree": 2, "disagree": 1}, "on_each_pair's_order": {"agree": 3, "disagree": 0}, "mean_difference": 0.19, "mean_absolute_difference_as_percent_of_the_mean_size": 82.6, "mean_absolute_difference_in_changes_between_members_as_percent_of_their_mean_size": 13.1}, "ωB97M-V on a cluster against r²SCAN+rVV10": {"on_each_member's_sign": {"agree": 2, "disagree": 1}, "on_each_pair's_order": {"agree": 3, "disagree": 0}, "mean_difference": 0.187, "mean_absolute_difference_as_percent_of_the_mean_size": 81.2, "mean_absolute_difference_in_changes_between_members_as_percent_of_their_mean_size": 11.5}}}]}